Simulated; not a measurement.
{"material": "amorphous Al₅₁B₄₉ oxide", "nominal_atomic_percent": {"Al": 20.4, "B": 19.6, "O": 60.0}, "how_its_cells_were_made": "The learned potential PET-MAD-S 1.6 cooled 6 melts of about 100 atoms (starting temperature 3200 to 3500 K) at 88 to 96 K/ps, with its pressure corrected to DFT's, to 45% of their starting temperature, and then to 300 K in a few ps. VASP, in r²SCAN+rVV10 without spin, then relaxed each glass's atoms and volume at 0 K. Springs kept the hot anions from pairing. So fast a quench leaves more disorder than a real glass has, and the composition may really crystallise or unmix.", "cell": "Number 4 of 6. One cell's values scatter about the glass's.", "atoms_in_the_cell": {"Al": 21, "B": 19, "O": 60}, "structure": {"method": "A learned potential's quench, last relaxed in r²SCAN+rVV10 by our DFT code.", "cubic_cell_side_angstrom": 10.55, "positions_angstrom": {"Al": [[2.15, 5.81, 5.07], [9.77, 6.27, 8.69], [9.71, 6.35, 5.58], [5.43, 4.85, 2.03], [9.17, 8.48, 2.41], [8.69, 2.94, 1.58], [0.08, 5.17, 2.82], [7.41, 8.23, 10.06], [3.58, 7.93, 6.33], [1.57, 10.19, 2.28], [7.89, 8.13, 7.02], [2.69, 2.2, 9.28], [6.61, 5.67, 8.54], [4.52, 7.23, 9.35], [4.99, 3.75, 5.16], [1.64, 10.41, 5.32], [5.47, 1.86, 7.83], [3.74, 10.13, 7.83], [8.13, 3.41, 9.09], [10.37, 8.78, 0.15], [0.26, 3.24, 9.53]], "B": [[9.74, 3.06, 6.73], [1.84, 10.41, 10.07], [5.18, 3.62, 9.91], [5.87, 0.08, 10.0], [5.88, 9.34, 5.65], [3.59, 7.02, 1.53], [2.34, 3.5, 3.37], [0.4, 2.08, 2.91], [8.25, 5.68, 2.38], [0.56, 5.91, 0.13], [4.48, 2.41, 3.11], [9.51, 9.2, 4.96], [2.73, 8.26, 3.57], [3.93, 5.24, 7.19], [1.42, 2.45, 6.68], [7.42, 2.55, 6.69], [4.78, 0.9, 5.33], [7.02, 5.78, 5.69], [6.11, 1.75, 1.43]], "O": [[7.03, 2.7, 1.73], [4.37, 1.98, 4.59], [2.35, 9.57, 3.81], [0.64, 9.89, 9.69], [2.87, 8.0, 2.26], [10.41, 6.13, 7.11], [6.17, 9.39, 10.35], [4.07, 8.38, 8.12], [0.38, 5.01, 9.65], [6.26, 6.93, 9.72], [9.14, 6.72, 2.64], [5.21, 3.67, 3.34], [3.52, 7.14, 0.17], [1.93, 1.4, 6.06], [0.24, 9.05, 1.87], [8.54, 7.97, 8.66], [4.69, 5.73, 8.25], [5.07, 1.45, 2.24], [9.17, 8.06, 5.78], [6.98, 5.71, 2.03], [5.85, 5.29, 5.32], [2.77, 4.39, 4.32], [2.76, 7.4, 4.63], [0.92, 5.69, 1.39], [9.03, 4.5, 2.38], [0.47, 5.89, 4.43], [9.17, 3.02, 10.45], [8.34, 5.21, 8.84], [9.75, 1.89, 2.4], [4.41, 2.75, 9.1], [6.95, 9.47, 6.5], [3.02, 6.17, 6.63], [5.51, 10.44, 4.84], [4.44, 0.9, 6.7], [1.5, 2.51, 10.46], [8.78, 9.34, 3.83], [2.34, 10.45, 0.76], [5.27, 0.31, 8.78], [3.13, 2.69, 2.68], [0.08, 7.12, 10.14], [1.17, 1.03, 3.28], [6.23, 1.19, 0.17], [4.84, 4.05, 0.55], [0.34, 3.11, 6.04], [5.12, 8.24, 5.59], [4.03, 4.02, 6.67], [4.26, 6.11, 2.23], [8.21, 5.62, 5.07], [7.35, 2.08, 8.01], [2.68, 9.47, 6.46], [6.17, 2.71, 6.22], [0.93, 3.45, 3.09], [2.66, 0.41, 9.02], [8.64, 8.63, 0.71], [7.05, 6.52, 6.95], [10.54, 9.93, 5.37], [6.38, 4.0, 9.28], [9.69, 3.07, 8.1], [8.55, 2.92, 6.05], [1.73, 2.87, 7.96]]}}, "density": {"method": "The volume that VASP's r²SCAN+rVV10 gave after the learned potential's quench.", "known_error": "It was 4% from the measured density (root mean square) in 45 oxide glasses and dense films.", "g_per_cm3": 2.45}, "thermal_conductivity": {"method": "Calculated by the harmonic theory of Allen and Feldman, in r²SCAN+rVV10 without spin, by our plane-wave PAW DFT code. That relaxed the cell's atoms again at its volume, to 0.003 eV/Å, and found its force constants by perturbation theory, at 500 eV and Γ. They were interpolated to 4×4×4 wavevectors, with the long-ranged forces of the Born charges. A mode's diffusivity sums its couplings to the others by the heat flux, and we gave that sum's delta function a Gaussian's standard deviation of 1.8 meV, which is four spacings of the lower half of the modes. The modes have Bose–Einstein statistics, and the structure is frozen at every temperature. Anharmonicity, the long free paths of sound waves, any electrons' heat and a film's interfaces are left out.", "known_error": "It usually reads low, and it failed its check on films. For about 55 bulk oxide glasses at room temperature, it gave a median 0.8 of the measured value, and 0.65 to 1.1 for eight in ten. About a quarter of those were measured as diffusivities, which we multiplied by our own heat capacities. For 19 oxide and nitride films the median was 0.8 too, but that range was 0.5 to 1.6, and it predicted the changes between one laboratory's films no better than assuming none. In–Zn and In–Ga–Zn oxides read 0.45 to 0.75, and no oxide of Hf or Zr could be checked. Other temperatures are nearly unchecked, and the cold values can be much lower still, as Si₃N₄'s was at 100 K.", "at_300_k_w_per_m_k": 0.847, "along_x_y_and_z_at_300_k_w_per_m_k": [0.89, 0.778, 0.874], "by_temperature_w_per_m_k": {"100 K": 0.381, "150 K": 0.551, "200 K": 0.679, "250 K": 0.775, "300 K": 0.847, "400 K": 0.947, "500 K": 1.01, "600 K": 1.05}}, "dielectric_response": {"method": "Perturbation theory in r²SCAN+rVV10 by our DFT code, on a shifted 2×2×2 mesh, with the ions' part from the harmonic modes at Γ. One soft mode can dominate that part in a cell.", "known_error": "These weren't themselves checked against measurements. In 356 oxide cells both constants were a median 2% above those of a method in VASP, whose static constant erred by about 25% against measured oxides. That one was 1.6 to 1.8 times too high for five of nine films with much La or Zr, and only 0.4 to 0.6 of the four highest measured constants, those of Nb₂O₅, SrTa₂O₆, LaLuO₃ and a bismuth borate.", "electronic_dielectric_constant": 2.43, "static_dielectric_constant": 6.24, "mean_born_charges_e": {"Al": 2.73, "B": 2.17, "O": -1.64}}, "run_times": ["r²SCAN+rVV10 relaxation, perturbation theory with a field and Allen–Feldman sums in our DFT code (100 atoms): 306 s on 16 vCPUs (AMD EPYC)."]}